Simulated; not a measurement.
{"formula": "V12CrSn3", "space_group": "Pmmm", "property": "altermagnetism and spin splitting", "method": {"name": "r²SCAN", "program": "dft", "known_error": "Its classing of a given order agreed with a second analysis for all 137 antiferromagnets in our tests, so it is as sure as the calculated order and structure."}, "notes": ["The values leave out spin–orbit coupling.", "The remaining notes are on the crystal's structure and ground state.", "r²SCAN puts the magnetic metals Cr, Fe and Co too low in energy beside many of their compounds, so one that has been made can seem unstable, most of all where that element is among its competing phases.", "r²SCAN can give a metal moments that are too large, or that the real one lacks, and can choose the wrong order."], "caution": "The crystal's structure or ground state is in some doubt; see the notes after the results.", "structure": {"cell": {"a": 4.88, "b": 4.928, "c": 9.775}, "sites": [["V", "2i", 0.263, 0, 0], ["V", "2j", 0.2498, 0, 0.5], ["V", "2r", 0, 0.5, 0.1146], ["V", "2r", 0, 0.5, 0.3693], ["V", "4v", 0.5, 0.2632, 0.2363], ["Cr", "1f", 0.5, 0.5, 0], ["Sn", "1h", 0.5, 0.5, 0.5], ["Sn", "2q", 0, 0, 0.2481]], "relaxed_in": "r²SCAN", "starting_structure": "a calculated one from the Alexandria database"}, "values": {"is_altermagnet": false, "largest_spin_moment_within_a_sphere_μB": 1.82}, "ground_state": {"method": "r²SCAN", "program": "dft", "energy_above_hull_meV_per_atom": 39, "magnetic_order": "antiferromagnetic"}, "notes_on_the_results": {"notes": ["In the calculated order, spins are parallel out to 2.33 Å, and opposed in all of the V2–V2 pairs at 2.44 Å and in all of the V4–V4 pairs at 2.55 Å. That leaves out the V atoms with smaller moments. An element's sites are numbered as they come in the structure. The real crystal's pattern can be another.", "It isn't an altermagnet, since a translation takes one spin's atoms to the other's, which makes the two spins' bands the same at every k-point. None of the orders that were searched is one.", "The remaining notes are on the crystal's structure and ground state.", "In its magnetic order, a distortion shifts atoms by up to 0.01 Å, which is averaged out in the structure that is given."]}}